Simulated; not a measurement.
{"formula": "Mg6Rh5Ir", "space_group": "Immm", "property": "plasma frequency and Fermi velocity", "method": {"name": "r²SCAN", "program": "The DFT code and BoltzTraP2 26.3.1", "known_error": "In our tests on 28 metals, its plasma frequencies missed the measured ones by 13% in the median and were mostly too high, most of all in the magnets Fe and FeSn, at 1.7 and 2.6 times the measured."}, "notes": ["BoltzTraP2 interpolated the bands from 4063 irreducible k-points. The sums over the Fermi surface are at 300 K, without spin–orbit coupling. The plasma frequency is Drude's, unscreened. All electrons are taken to have one mean free path λ, which isn't calculated. Correlations that make electrons heavier are left out."], "values": {"plasma_frequency_eV": 6.75, "rms_fermi_velocity_1e5_m_per_s": 7.6, "resistivity_times_mean_free_path_1e-16_ohm_m2": 8.44, "lowest_plasma_frequency_eV": 6.61, "highest_plasma_frequency_eV": 6.84, "resistivity_times_mean_free_path_along_best_axis_1e-16_ohm_m2": 8.17, "resistivity_times_mean_free_path_along_worst_axis_1e-16_ohm_m2": 8.85}, "structure": {"cell": {"a": 4.371, "b": 6.178, "c": 13.113}, "sites": [["Mg", "4g", 0, 0.2492, 0], ["Mg", "8l", 0, 0.2504, 0.3331], ["Rh", "2b", 0, 0.5, 0.5], ["Rh", "4i", 0, 0, 0.1672], ["Rh", "4j", 0.5, 0, 0.334], ["Ir", "2c", 0.5, 0.5, 0]], "relaxed_in": "r²SCAN", "starting_structure": "a calculated one from the Alexandria database"}, "ground_state": {"method": "r²SCAN", "program": "dft", "energy_above_hull_meV_per_atom": 16, "magnetic_order": "none"}, "notes_on_the_results": {"notes": ["The plasma frequency is 6.84 eV along a, 6.80 along b and 6.61 along c, with a root mean square of 6.75. On their own k-mesh, these sums have 0.45 states per eV and atom at the Fermi level.", "The resistivity times λ is 8.17 × 10⁻¹⁶ Ω m² along a, 8.34 along b and 8.85 along c, with a harmonic mean of 8.44."]}, "run_times": {"this_property": ["r²SCAN single point with band energies, 13 runs (12 atoms, 243 k-points): from 9 s (bands at 77 k-points) to 25 s (bands at 320 k-points) on 16 vCPUs (AMD EPYC), summing to 3.9 min.", "BoltzTraP2, band interpolation and Boltzmann transport, 4 runs (12 atoms, 10 bands): from 7 s (77 irreducible k-points) to 22 s (1,331 irreducible k-points) on 4 vCPUs (AMD EPYC), summing to 50 s.", "BoltzTraP2, band interpolation and Boltzmann transport (12 atoms, 10 bands, 4,063 irreducible k-points): 49 s on 32 vCPUs (AMD EPYC).", "Together these used 92 vCPU-minutes."]}}